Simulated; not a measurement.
{"formula": "MnSO4", "space_group": "Pmn2_1", "property": "magnetocrystalline anisotropy and orbital moments", "method": {"name": "r²SCAN with spin–orbit coupling, in the projected form, by second variation, without the spins' canting", "program": "dft", "known_error": "On insulators with first-row d³ or high-spin d⁵ ions in our tests, it missed the measured anisotropy by up to 0.35 meV per magnetic atom. On eight of those in the DFT code, second variation missed by up to 0.13 meV, which was half of that crystal's measured value, and gave the wrong sign for one with a tiny anisotropy. r²SCAN has no unique form for spins that can tilt. On 60 random magnets with small cells, in the DFT code but with older PAW data and coarser k-meshes, the spin–orbit part in its multicollinear form, which we trust less, differed from the projected form's by a median of 21%, and had the other sign for 6."}, "notes": ["In the calculated order, spins are opposed in all of the Mn–Mn pairs at 4.01 Å and in none at 4.71 Å. The real crystal's pattern can be another.", "Spin–orbit coupling is added to the collinear state by second variation. In r²SCAN the spin moments within atomic spheres are Mn ±4.25 μB. This calculation leaves out the U, so its moments and gap differ from the ground state's. Without spin–orbit coupling, and on a rough k-mesh, the gap is about 4.2 eV.", "The anisotropy is for 0 K, and includes the dipolar energy.", "The remaining notes are on the crystal's structure and ground state.", "In our tests on oxides of divalent Mn or Ni, the gap in r²SCAN with a U was mostly too narrow, by up to 1.8 eV.", "r²SCAN+U can choose the wrong magnetic order, or give one to a crystal that really has none."], "caution": "Some of these results are doubtful; see the notes after them.", "structure": {"cell": {"a": 6.218, "b": 4.739, "c": 4.711}, "sites": [["Mn", "2a", 0, 0.099, 0], ["S", "2a", 0, 0.6669, 0.4481], ["O", "2a", 0, 0.3694, 0.3668], ["O", "2a", 0, 0.6967, 0.7582], ["O", "4b", 0.1899, 0.8155, 0.3218]], "relaxed_in": "r²SCAN+U (U = 1.7 eV on Mn)", "starting_structure": "a calculated one from the Open Quantum Materials Database"}, "values": {"anisotropy_constant_MJ_per_m3": 0.034, "anisotropy_energy_meV_per_magnetic_atom": 0.015, "easy_axis": "c", "hard_axis": "a", "direction_is_clear_of_the_known_error": false}, "ground_state": {"method": "r²SCAN+U", "program": "dft", "energy_above_hull_meV_per_atom": 11, "magnetic_order": "antiferromagnetic"}, "notes_on_the_results": {"notes": ["The easiest direction comes out as c. Spins along b cost 0.0148 meV per magnetic atom more, and along a, the hardest, 0.0400. The barrier between the first two is K = 0.0342 MJ/m³. K is less than semilocal functionals usually miss by in an insulator, so which direction is easier isn't settled.", "In meV per magnetic atom, the energy along b less that along c is made of −0.0041 from spin–orbit coupling in second variation and +0.0189 from the dipolar fields between the atoms (without a sample's shape). Half the change in each element's spin–orbit energy is Mn −0.0063, S +0.0010, O +0.0011. That splits what two elements cause together equally between them, and would add up to the first part if second order were exact.", "Orbital moments projected on orthogonalised (Löwdin) atomic orbitals are all under 0.002 μB.", "The dipolar part is summed over the spin density of the run without spin–orbit coupling. It leaves out each atom's field on itself, taking an atom to be all the points that lie nearest to it. With touching spheres as the atoms, it would be +0.0171 meV per magnetic atom, in place of +0.0189.", "In its projected form, r²SCAN sees the spin density only along the direction that is being tested, so a tilt of the spins away from that direction has no exchange field. Symmetry lets the spins cant when they lie along some of these directions. The projected form leaves out the energy of that canting, which can exceed the whole anisotropy, and reverse its sign. Second variation in the multicollinear form, which includes canting but can also give an ion a false anisotropy, above all one of spin ½, would make the whole energy along b less that along c +0.0125 meV per magnetic atom, in place of +0.0148.", "The finest k-mesh has 256 points, with a smearing of 0.05 eV. The directions are compared by their free energies at that smearing. The PAW data and the cutoff, of 594 eV, are the defaults of the DFT code.", "The remaining notes are on the crystal's structure and ground state.", "The crystal lies 11 meV per atom above another structure of this formula, a measured one (COD 1538523) in space group Cmcm."]}, "run_times": {"this_property": ["r²SCAN single point (24 atoms, 32 k-points, spin-polarised): 14 s on 4 vCPUs (Intel Xeon).", "NumPy and SciPy, dipolar sum over the spin density: 11 s on 4 vCPUs (Intel Xeon).", "r²SCAN single point with force-theorem magnetic anisotropy, continued from the converged state, 3 runs (24 atoms, 32 k-points, spin-polarised): from 54 s to 3.8 min (256-point k-mesh for the non-self-consistent bands) on 4 vCPUs (Intel Xeon), summing to 7.5 min.", "Together these used 32 vCPU-minutes."]}}